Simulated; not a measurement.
{"formula": "Li2PdO2", "space_group": "Immm", "property": "point defect", "of": {"defect": "Pd vacancy"}, "method": {"name": "r²SCAN supercell at one k-point, searched from several starting structures in PBEsol, corrected for its size, and set against HSE06's band edges", "program": "VASP 6.6.1, with our DFT code for the band edges and the permittivity, and pydefect 0.10.1 for the correction"}, "notes": ["Charges from +2 to −2 were calculated, in a supercell of 80 atoms whose images lie 9.6 Å apart. There, at one mean-value k-point, away from Γ, VASP relaxed 22 defect structures with PBEsol, and then, with r²SCAN, the best at each charge that the defect held. A relaxation stops, often at its first step in the second functional, once it is predicted to gain under 4 meV more in the first or 8 meV in the second, and that gain is counted. One that runs out of steps may have up to 50 meV left. The size correction (after Kumagai and Oba) uses a static permittivity of 5.7 to 14.4 by axis.", "At a charge of 0 or above, the vacancy's holes can bond the anions around it in many ways. So further starting structures brought those anions together, or moved one towards the empty site. The most promising new structures, if any, were also relaxed in r²SCAN, and count where it finds them clearly lower. A still lower one isn't ruled out.", "The remaining notes are on the crystal's structure and ground state.", "In our tests on compounds of Rh, Ir, Pd, Pt or Au with oxygen or a halogen, the gap in r²SCAN was typically 30 to 50% narrower than HSE06's, which may itself be too wide."], "caution": "Some of these results are doubtful; see the notes after them.", "values": {"host_band_gap_eV": 3.2, "stable_charges": [0, -1, -2], "further_charges_may_be_stable": true, "transition_levels": [{"charges": "0/-1", "above_valence_band_eV": 0.93, "below_conduction_band_eV": 2.27}, {"charges": "-1/-2", "above_valence_band_eV": 1.92, "below_conduction_band_eV": 1.28}], "formation_energy_with_fermi_level_at_valence_band_top_eV": {"+1": 3.1, "0": 2.17, "-1": 3.09, "-2": 5.01}, "formation_energy_with_fermi_level_in_mid_gap_eV": 1.49, "growth_for_these_energies": {"favours_the_defect": "most", "chemical_potentials_from_elements_at_0_K_eV": {"Pd": -0.37}, "in_equilibrium_with": ["solid Li₂O from the Materials Project", "solid Li₂PdO₃ from the Materials Project"]}, "opposite_growth": {"chemical_potentials_from_elements_at_0_K_eV": {"Pd": 0.0}, "in_equilibrium_with": ["elemental Pd"], "adds_to_formation_energy_eV": 0.37}, "unpaired_electrons": {"0": 0, "-1": 1, "-2": 0}}, "structure": {"cell": {"a": 2.991, "b": 3.743, "c": 9.203}, "sites": [["Li", "4i", 0, 0, 0.2992], ["Pd", "2a", 0, 0, 0], ["O", "4j", 0.5, 0, 0.1509]], "relaxed_in": "r²SCAN", "starting_structure": "a measured one from the Crystallography Open Database"}, "ground_state": {"method": "r²SCAN", "program": "our DFT code", "energy_above_hull_meV_per_atom": 0, "magnetic_order": "none"}, "notes_on_the_results": {"notes": ["Aligned by the mean electrostatic potential, HSE06's valence-band top lies 0.96 eV below r²SCAN's, and its conduction-band bottom 0.66 eV above r²SCAN's, whose gap is 1.57 eV with the supercell's settings. Unless it is said below, a deep level stays put while those edges move, so its depth changes by that edge's shift.", "At a charge of −2, its 4 nearest O (at first 2.04 Å away) move about 0.15 Å outwards. At a charge of −1, with one unpaired electron and 90% of the atoms' spin on two Pd and four O, its 4 nearest O (at first 2.04 Å away) move about 0.1 Å outwards. At a charge of 0, its 4 nearest O (at first 2.04 Å away) move about 0.15 Å outwards.", "The following capture's numbers are only for information, and aren't settled, since its level may in truth be shallow. At a charge of −2 the defect can capture a hole from the valence-band top, which frees 1.92 eV. The atoms then move, by 0.9 amu^½ Å in mass-weighted distance, and give 0.39 eV to phonons, so the emission peaks at 1.53 eV. Of that relaxation, 0.22 eV is the correction for the cell's size, mostly for the ions' polarisation beyond it. The motion and its forces are only those within the cell. By the forces that set off that motion, the phonons' mean energy is 63 meV, and so the Huang–Rhys factor is 6.2. That makes the band 0.37 eV wide at half its height in the cold, and 0.40 eV at 300 K. The two states' parabolas cross 1.5 eV up, which is the classical barrier to capture without light. Any error in HSE06's gap passes into these energies.", "With the Fermi level at the conduction-band bottom, Li on Pd's site and a distant vacancy of Li together cost 1.2 eV less, so there this vacancy may turn into such a pair.", "With the Fermi level at the valence-band top, the formation energy is 4.69 eV at a charge of +2. By these runs that charge is never stable, and in a larger cell the defect may not keep it.", "O₂ is taken as no richer than at 1000 K and 1 bar, and all else is at 0 K. With the Fermi level less than 0.69 eV below the conduction-band bottom its energy is below zero, so it would form until it had pushed the Fermi level back.", "The depth of the level (−1/−2) is nearly all the valence-band top's move to HSE06's and the size correction, so it may in truth be shallow. In such a compound of Pd, HSE06's gap may be too wide as well as too narrow, and the levels' depths err with it. The edges' error also passes into the formation energies of charged states, and of those with a shallow or localised carrier."], "on_the_method": {"known_error": "This sort of defect wasn't checked systematically, but donors' levels deeper than 0.1 eV were 0.4 eV from measured ones on average, and anion vacancies' 0.6 eV; formation energies were 0.5 eV off for Schottky and Frenkel pairs, nearly all in halides, and a like calculation of neutral oxygen vacancies was 0.8 eV off."}}, "run_times": {"this_property": ["Our DFT code, r²SCAN single point (5 atoms, 200 k-points): 5 s on 4 vCPUs (AMD EPYC).", "Our DFT code, HSE06 single point with band energies (5 atoms, 243 k-points, bands at 6 k-points): 20 s on 16 vCPUs (AMD EPYC).", "Our DFT code, r²SCAN single point with band energies (5 atoms, 384 k-points, bands at 4 k-points): 7 s on 4 vCPUs (AMD EPYC).", "Our DFT code, r²SCAN DFPT Γ-point phonons, permittivity and Born charges with their ground state (5 atoms, 320 k-points, further k-points of its own for the field's response): 16 s on 16 vCPUs (AMD EPYC).", "pydefect, finite-size charge corrections, 28 runs: 2 to 4 s each on 4 vCPUs, summing to 65 s.", "Its runs, timed or not, include those on the perfect crystal, and any on an element, but not those behind its hull of competing phases."]}}